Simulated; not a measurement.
{"series": "XPS lines: 2 H at the O vacancy of amorphous InGa₃Zn₂O₈ in a stack of amorphous Al₂O₃ on amorphous InGa₃Zn₂O₈, by its depth at interface 1, amorphous InGa₃Zn₂O₈ under amorphous Al₂O₃", "what_changes": "its depth, and with it the local bonds and strain, which differ from site to site. The atom with the hole differs too, as each member says", "about": "These values are gathered from the members' own records, and the series may have further members that aren't given here. A pair of members is compared in the methods that have both. The methods disagree on it if two put it in opposite orders, each by more than any stated margin, and it's otherwise too close to tell if one is within that margin. Signs are counted likewise. A percentage is null where the mean size is within the margin. Agreement between methods doesn't show that they're right.", "quantities": [{"quantity": "the change that the defect makes in an atom's Ga 2p binding energy, in eV, with the defect in charge +2", "methods_and_checks": ["XPS binding energies by ΔSCF in VASP 6.6.1, with plane waves to 420 eV and PAW potentials, in the screened hybrid HSE06, the meta-GGA r²SCAN and the GGA PBEsol, each self-consistent. A binding energy is the total energy with one core electron taken from one atom, less the ground state's, with the atoms held. The valence electrons relax about the hole. The hole is spherical and has no spin, and the other core electrons are frozen, so there are no multiplets, spin–orbit splittings, satellites or widths. The structures were relaxed beforehand in our DFT code's HSE06. The runs have the one k-point (¼, ¼, ¼). The electron leaves the cell, and the hole's periodic images are removed by this study's own solution of Komsa and Pasquarello's model, with the layers' calculated optical permittivities. That leaves a lone hole at its nearest interface, with the thick layer on each side going on for ever, and with any layer of under 8.5 Å between them as it is. No layer has free carriers. The defect has the lowest form that a search found near its site, from starts that were built by rule or proposed by learned potentials. It's named as it was built, and its bonds show what it became. Only a few of the added and near atoms have a hole. Most near ones were picked for a bond to an added atom or for the largest change of their potential in our DFT code, so they aren't typical. Each charge has the spin that a search for lower electronic states found in our DFT code, and keeps it with the hole. Of the charges that stayed at the defect, those given are up to three that HSE06 has lowest as the Fermi level crosses the upper half of the gap of amorphous InGa₃Zn₂O₈, with the one at its top, and the neutral one of a bare O vacancy. None under −4 was tried, and those over +4 only for some impurities and added protons. The defect's own images are removed by that model too, with static permittivities, and its cell is lined up with the clean stack at the far atoms. Each binding energy is calculated as a difference from the same line in a gas. A shift uses no measured value. The valence edge of amorphous InGa₃Zn₂O₈ is its bulk's, at the layer's middle in the clean stack, in each functional's own bands, and a crystal's includes spin–orbit coupling. Its distance from this cell's last filled level is our DFT code's, with r²SCAN's for PBEsol. A measurement from the Fermi level is higher by that level's height over the edge. Against measurements, this study's HSE06 values (r²SCAN's at metals) were off on average by 0.32 eV (28.4%) in 55 shifts of atoms at interfaces or defects (with the right sign in 50 of the 51 of 0.3 eV or more), 0.33 eV (12.1%) in 16 shifts between layers (with the right sign in 16 of the 16 of 0.3 eV or more) and 0.42 eV (42% of a typical shift of 1 eV) in 38 lines counted from another element's or from a metal's Fermi level. Our marks are 25% with nine right signs in ten for each of the first two groups, and 0.5 eV for the third. By those, the first misses. Without GeO₂'s values, whose miss led us to change Ge's PAW file, the first group was 0.29 eV (26.6%) off, and the first misses. 49 more measured values have no calculated one. A measured peak's assignment to a bonding is itself often inferred, and some were measured on another shell, as Ga's and Ge's 3d. Of the shifts in the first two groups, Ga's 6 were 0.39 eV (55%) off, too small. As a test of the frozen core, HSE06's shifts between gas molecules were set against all-electron ΔSCF in PySCF: Ga 2p was, on average over 2 shifts, 0.08 eV (5%) too large. Each value is one atom's, in one small model, and atoms of one bonding differ by a few tenths of an eV in a glass. The core is frozen but for the hole."], "members": [{"member": "a vacancy of O, with 2 H (built at O216), 0.9 Å into the amorphous InGa₃Zn₂O₈ from interface 1: Ga11, bonded to the added H, with bonds to three O and one H", "note": "With the defect in charge +2, 7 bonds beyond the defect's own atoms have formed or broken, so the changes include a rearrangement of the stack.", "PBEsol": 0.5}, {"member": "a vacancy of O, with 2 H (built at O117), 0.9 Å into the amorphous InGa₃Zn₂O₈ from interface 1: Ga25, 2.0 Å from the defect's centre, with bonds to four O", "note": "With the defect in charge +2, 20 bonds beyond the defect's own atoms have formed or broken, so the changes include a rearrangement of the stack.", "HSE06": 0.3}]}, {"quantity": "the change that the defect makes in an atom's O 1s binding energy, in eV, with the defect in charge +2", "methods_and_checks": ["XPS binding energies by ΔSCF in VASP 6.6.1, with plane waves to 420 eV and PAW potentials, in the screened hybrid HSE06, the meta-GGA r²SCAN and the GGA PBEsol, each self-consistent. A binding energy is the total energy with one core electron taken from one atom, less the ground state's, with the atoms held. The valence electrons relax about the hole. The hole is spherical and has no spin, and the other core electrons are frozen, so there are no multiplets, spin–orbit splittings, satellites or widths. The structures were relaxed beforehand in our DFT code's HSE06. The runs have the one k-point (¼, ¼, ¼). The electron leaves the cell, and the hole's periodic images are removed by this study's own solution of Komsa and Pasquarello's model, with the layers' calculated optical permittivities. That leaves a lone hole at its nearest interface, with the thick layer on each side going on for ever, and with any layer of under 8.5 Å between them as it is. No layer has free carriers. The defect has the lowest form that a search found near its site, from starts that were built by rule or proposed by learned potentials. It's named as it was built, and its bonds show what it became. Only a few of the added and near atoms have a hole. Most near ones were picked for a bond to an added atom or for the largest change of their potential in our DFT code, so they aren't typical. Each charge has the spin that a search for lower electronic states found in our DFT code, and keeps it with the hole. Of the charges that stayed at the defect, those given are up to three that HSE06 has lowest as the Fermi level crosses the upper half of the gap of amorphous InGa₃Zn₂O₈, with the one at its top, and the neutral one of a bare O vacancy. None under −4 was tried, and those over +4 only for some impurities and added protons. The defect's own images are removed by that model too, with static permittivities, and its cell is lined up with the clean stack at the far atoms. Each binding energy is calculated as a difference from the same line in a gas, and put on an absolute scale by the measured O 1s at 539.9 eV in H₂O (as given in Huang, J. Chem. Theory Comput., 20, 7990, 2024). A shift uses no measured value. The valence edge of amorphous InGa₃Zn₂O₈ is its bulk's, at the layer's middle in the clean stack, in each functional's own bands, and a crystal's includes spin–orbit coupling. Its distance from this cell's last filled level is our DFT code's, with r²SCAN's for PBEsol. A measurement from the Fermi level is higher by that level's height over the edge. Against measurements, this study's HSE06 values (r²SCAN's at metals) were off on average by 0.32 eV (28.4%) in 55 shifts of atoms at interfaces or defects (with the right sign in 50 of the 51 of 0.3 eV or more), 0.33 eV (12.1%) in 16 shifts between layers (with the right sign in 16 of the 16 of 0.3 eV or more) and 0.42 eV (42% of a typical shift of 1 eV) in 38 lines counted from another element's or from a metal's Fermi level. Our marks are 25% with nine right signs in ten for each of the first two groups, and 0.5 eV for the third. By those, the first misses. Without GeO₂'s values, whose miss led us to change Ge's PAW file, the first group was 0.29 eV (26.6%) off, and the first misses. 49 more measured values have no calculated one. A measured peak's assignment to a bonding is itself often inferred, and some were measured on another shell, as Ga's and Ge's 3d. Of the shifts in the first two groups, O's 12 were 0.50 eV (32.1%) off. As a test of the frozen core, HSE06's shifts between gas molecules were set against all-electron ΔSCF in PySCF: O 1s was, on average over 15 shifts, 0.02 eV (1%) off. Each value is one atom's, in one small model, and atoms of one bonding differ by a few tenths of an eV in a glass. The core is frozen but for the hole."], "members": [{"member": "a vacancy of O, with 2 H (built at O216), 0.9 Å into the amorphous InGa₃Zn₂O₈ from interface 1: O138, bonded to the added H, with bonds to one Ga, one H and one Zn", "note": "With the defect in charge +2, 7 bonds beyond the defect's own atoms have formed or broken, so the changes include a rearrangement of the stack."}, {"member": "a vacancy of O, with 2 H (built at O216), 0.9 Å into the amorphous InGa₃Zn₂O₈ from interface 1: O215, 3.3 Å from the defect's centre, with bonds to three Al", "note": "With the defect in charge +2, 7 bonds beyond the defect's own atoms have formed or broken, so the changes include a rearrangement of the stack."}, {"member": "a vacancy of O, with 2 H (built at O117), 0.9 Å into the amorphous InGa₃Zn₂O₈ from interface 1: O264, bonded to the added H, with bonds to one Al, one Ga and one H", "note": "With the defect in charge +2, 20 bonds beyond the defect's own atoms have formed or broken, so the changes include a rearrangement of the stack."}, {"member": "a vacancy of O, with 2 H (built at O117), 0.9 Å into the amorphous InGa₃Zn₂O₈ from interface 1: O83, 3.9 Å from the defect's centre, with bonds to one Al, one Ga and one Zn", "note": "With the defect in charge +2, 20 bonds beyond the defect's own atoms have formed or broken, so the changes include a rearrangement of the stack.", "HSE06": 0.08, "r²SCAN": 0.09, "PBEsol": 0.09}]}, {"quantity": "the change that the defect makes in an atom's Ga 2p binding energy, in eV, with the defect in charge +4", "methods_and_checks": ["XPS binding energies by ΔSCF in VASP 6.6.1, with plane waves to 420 eV and PAW potentials, in the screened hybrid HSE06, the meta-GGA r²SCAN and the GGA PBEsol, each self-consistent. A binding energy is the total energy with one core electron taken from one atom, less the ground state's, with the atoms held. The valence electrons relax about the hole. The hole is spherical and has no spin, and the other core electrons are frozen, so there are no multiplets, spin–orbit splittings, satellites or widths. The structures were relaxed beforehand in our DFT code's HSE06. The runs have the one k-point (¼, ¼, ¼). The electron leaves the cell, and the hole's periodic images are removed by this study's own solution of Komsa and Pasquarello's model, with the layers' calculated optical permittivities. That leaves a lone hole at its nearest interface, with the thick layer on each side going on for ever, and with any layer of under 8.5 Å between them as it is. No layer has free carriers. The defect has the lowest form that a search found near its site, from starts that were built by rule or proposed by learned potentials. It's named as it was built, and its bonds show what it became. Only a few of the added and near atoms have a hole. Most near ones were picked for a bond to an added atom or for the largest change of their potential in our DFT code, so they aren't typical. Each charge has the spin that a search for lower electronic states found in our DFT code, and keeps it with the hole. Of the charges that stayed at the defect, those given are up to three that HSE06 has lowest as the Fermi level crosses the upper half of the gap of amorphous InGa₃Zn₂O₈, with the one at its top, and the neutral one of a bare O vacancy. None under −4 was tried, and those over +4 only for some impurities and added protons. The defect's own images are removed by that model too, with static permittivities, and its cell is lined up with the clean stack at the far atoms. Each binding energy is calculated as a difference from the same line in a gas. A shift uses no measured value. The valence edge of amorphous InGa₃Zn₂O₈ is its bulk's, at the layer's middle in the clean stack, in each functional's own bands, and a crystal's includes spin–orbit coupling. Its distance from this cell's last filled level is our DFT code's, with r²SCAN's for PBEsol. A measurement from the Fermi level is higher by that level's height over the edge. Against measurements, this study's HSE06 values (r²SCAN's at metals) were off on average by 0.32 eV (28.4%) in 55 shifts of atoms at interfaces or defects (with the right sign in 50 of the 51 of 0.3 eV or more), 0.33 eV (12.1%) in 16 shifts between layers (with the right sign in 16 of the 16 of 0.3 eV or more) and 0.42 eV (42% of a typical shift of 1 eV) in 38 lines counted from another element's or from a metal's Fermi level. Our marks are 25% with nine right signs in ten for each of the first two groups, and 0.5 eV for the third. By those, the first misses. Without GeO₂'s values, whose miss led us to change Ge's PAW file, the first group was 0.29 eV (26.6%) off, and the first misses. 49 more measured values have no calculated one. A measured peak's assignment to a bonding is itself often inferred, and some were measured on another shell, as Ga's and Ge's 3d. Of the shifts in the first two groups, Ga's 6 were 0.39 eV (55%) off, too small. As a test of the frozen core, HSE06's shifts between gas molecules were set against all-electron ΔSCF in PySCF: Ga 2p was, on average over 2 shifts, 0.08 eV (5%) too large. Each value is one atom's, in one small model, and atoms of one bonding differ by a few tenths of an eV in a glass. The core is frozen but for the hole."], "members": [{"member": "a vacancy of O, with 2 H (built at O216), 1.1 Å into the amorphous Al₂O₃ from interface 1: Ga11, 2.2 Å from the defect's centre, with bonds to four O", "note": "With the defect in charge +4, the passivant has left the vacancy's neighbours, and bonds only to O215 and O61; Zn47 lies 1.3 Å from its own site in the clean stack; 23 bonds beyond the defect's own atoms have formed or broken, so the changes include a rearrangement of the stack; the far atoms' levels scatter by up to 0.15 eV about the model of its charge (15% of a shift of 1 eV), so the correction and line-up that all its values share are less sure.", "HSE06": 1.1, "r²SCAN": 1.04, "PBEsol": 0.99}, {"member": "a vacancy of O, with 2 H (built at O117), 0.7 Å into the amorphous InGa₃Zn₂O₈ from interface 1: Ga25, 1.8 Å from the defect's centre, with bonds to four O", "note": "With the defect in charge +4, the passivant has left the vacancy's neighbours, and bonds only to O264 and O83; 15 bonds beyond the defect's own atoms have formed or broken, so the changes include a rearrangement of the stack."}]}, {"quantity": "the change that the defect makes in an atom's O 1s binding energy, in eV, with the defect in charge +4", "methods_and_checks": ["XPS binding energies by ΔSCF in VASP 6.6.1, with plane waves to 420 eV and PAW potentials, in the screened hybrid HSE06, the meta-GGA r²SCAN and the GGA PBEsol, each self-consistent. A binding energy is the total energy with one core electron taken from one atom, less the ground state's, with the atoms held. The valence electrons relax about the hole. The hole is spherical and has no spin, and the other core electrons are frozen, so there are no multiplets, spin–orbit splittings, satellites or widths. The structures were relaxed beforehand in our DFT code's HSE06. The runs have the one k-point (¼, ¼, ¼). The electron leaves the cell, and the hole's periodic images are removed by this study's own solution of Komsa and Pasquarello's model, with the layers' calculated optical permittivities. That leaves a lone hole at its nearest interface, with the thick layer on each side going on for ever, and with any layer of under 8.5 Å between them as it is. No layer has free carriers. The defect has the lowest form that a search found near its site, from starts that were built by rule or proposed by learned potentials. It's named as it was built, and its bonds show what it became. Only a few of the added and near atoms have a hole. Most near ones were picked for a bond to an added atom or for the largest change of their potential in our DFT code, so they aren't typical. Each charge has the spin that a search for lower electronic states found in our DFT code, and keeps it with the hole. Of the charges that stayed at the defect, those given are up to three that HSE06 has lowest as the Fermi level crosses the upper half of the gap of amorphous InGa₃Zn₂O₈, with the one at its top, and the neutral one of a bare O vacancy. None under −4 was tried, and those over +4 only for some impurities and added protons. The defect's own images are removed by that model too, with static permittivities, and its cell is lined up with the clean stack at the far atoms. Each binding energy is calculated as a difference from the same line in a gas, and put on an absolute scale by the measured O 1s at 539.9 eV in H₂O (as given in Huang, J. Chem. Theory Comput., 20, 7990, 2024). A shift uses no measured value. The valence edge of amorphous InGa₃Zn₂O₈ is its bulk's, at the layer's middle in the clean stack, in each functional's own bands, and a crystal's includes spin–orbit coupling. Its distance from this cell's last filled level is our DFT code's, with r²SCAN's for PBEsol. A measurement from the Fermi level is higher by that level's height over the edge. Against measurements, this study's HSE06 values (r²SCAN's at metals) were off on average by 0.32 eV (28.4%) in 55 shifts of atoms at interfaces or defects (with the right sign in 50 of the 51 of 0.3 eV or more), 0.33 eV (12.1%) in 16 shifts between layers (with the right sign in 16 of the 16 of 0.3 eV or more) and 0.42 eV (42% of a typical shift of 1 eV) in 38 lines counted from another element's or from a metal's Fermi level. Our marks are 25% with nine right signs in ten for each of the first two groups, and 0.5 eV for the third. By those, the first misses. Without GeO₂'s values, whose miss led us to change Ge's PAW file, the first group was 0.29 eV (26.6%) off, and the first misses. 49 more measured values have no calculated one. A measured peak's assignment to a bonding is itself often inferred, and some were measured on another shell, as Ga's and Ge's 3d. Of the shifts in the first two groups, O's 12 were 0.50 eV (32.1%) off. As a test of the frozen core, HSE06's shifts between gas molecules were set against all-electron ΔSCF in PySCF: O 1s was, on average over 15 shifts, 0.02 eV (1%) off. Each value is one atom's, in one small model, and atoms of one bonding differ by a few tenths of an eV in a glass. The core is frozen but for the hole."], "members": [{"member": "a vacancy of O, with 2 H (built at O216), 1.1 Å into the amorphous Al₂O₃ from interface 1: O138, 4.0 Å from the defect's centre, with bonds to one Al, one Ga and one Zn", "note": "With the defect in charge +4, the passivant has left the vacancy's neighbours, and bonds only to O215 and O61; Zn47 lies 1.3 Å from its own site in the clean stack; 23 bonds beyond the defect's own atoms have formed or broken, so the changes include a rearrangement of the stack; the far atoms' levels scatter by up to 0.15 eV about the model of its charge (15% of a shift of 1 eV), so the correction and line-up that all its values share are less sure.", "HSE06": 1.22, "r²SCAN": 1.18, "PBEsol": 1.1}, {"member": "a vacancy of O, with 2 H (built at O216), 1.1 Å into the amorphous Al₂O₃ from interface 1: O215, bonded to the added H, with bonds to two Al and one H", "note": "With the defect in charge +4, the passivant has left the vacancy's neighbours, and bonds only to O215 and O61; Zn47 lies 1.3 Å from its own site in the clean stack; 23 bonds beyond the defect's own atoms have formed or broken, so the changes include a rearrangement of the stack; the far atoms' levels scatter by up to 0.15 eV about the model of its charge (15% of a shift of 1 eV), so the correction and line-up that all its values share are less sure.", "HSE06": 3.03, "r²SCAN": 2.98, "PBEsol": 2.79}, {"member": "a vacancy of O, with 2 H (built at O117), 0.7 Å into the amorphous InGa₃Zn₂O₈ from interface 1: O264, bonded to the added H, with bonds to one Al, one Ga and one H", "note": "With the defect in charge +4, the passivant has left the vacancy's neighbours, and bonds only to O264 and O83; 15 bonds beyond the defect's own atoms have formed or broken, so the changes include a rearrangement of the stack."}, {"member": "a vacancy of O, with 2 H (built at O117), 0.7 Å into the amorphous InGa₃Zn₂O₈ from interface 1: O83, bonded to the added H, with bonds to one Al, one Ga and one H", "note": "With the defect in charge +4, the passivant has left the vacancy's neighbours, and bonds only to O264 and O83; 15 bonds beyond the defect's own atoms have formed or broken, so the changes include a rearrangement of the stack."}]}]}